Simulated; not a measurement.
{"layers_of": "NO", "formula": "NO", "series": "Only the coverage changes.", "face": "CoAl(110)", "about": "Part of a network of reactions for the thermal atomic layer deposition of CoAl on itself. The slab was cut from the crystal at rev-vdW-DF2's lattice (a = 2.839 Å), and is 6.2 Å thick, with its lowest 50% of atoms held and Al and Co outermost. It's the face that NiAl and RhAl have lowest in rev-vdW-DF2, and its surface energy is 5% above that of CoAl's own lowest, (210), at the middle of the film's range of chemical potentials. In rev-vdW-DF2's tests of this slab with Cl, CO and an adatom, a finer k-mesh than the energies' moved an energy of adsorption by up to 0.02 eV (0.8%), a wider cell (where the site was the same) by 0.006 eV (0.3%), and more held layers by 0.04 eV (1.9%), where the percentages are of those energies' mean size. The clean slab has no moment in rev-vdW-DF2, but r²SCAN+rVV10 has a magnetic state that is 41 meV an atom lower, which isn't used.", "method": "Plane-wave PAW DFT in our DFT code. rev-vdW-DF2 made the structures and vibrations, from starts that learned potentials proposed, and r²SCAN+rVV10, optB88-vdW and RPBE are single points on those structures. optB88-vdW is close kin to rev-vdW-DF2, so their agreement shows little. RPBE has no dispersion, so it binds large fragments too weakly, to the slab and to each other. A star marks what is adsorbed. Energies are electronic, with no zero-point energy unless they say so. PET-MAD ran with D3 dispersion. The slab is Al32Co32, with its lowest 32 atoms held, in a cell of 0.91 nm² by 22.5 Å, with a dipole correction. Its k-mesh is 2×2 shifted for structures and 3×3 shifted for energies, which are extrapolated from a Gaussian smearing of 0.2 eV. Each energy had a search for lower electronic states. rev-vdW-DF2's also tested for a magnet, and the other methods have spin only where it found one. Each layer is the lowest that was found with every copy whole and touching the slab, and with no atom of the slab over about 1.8 Å from its site. It has to repeat with the cell, so an order that doesn't fit is missed. Copies may not come within bonding distance, of about 1.25 single bonds, except by metal, Si or B atoms, or as bare P. Nothing here tests a layer against breaking up, or against a compound of the film.", "known_errors": ["Against 9 binding energies of H, O and small molecules on Ru, Rh and Ir, derived from measurements, the mean absolute error was 0.33 eV (29% of the mean size) in rev-vdW-DF2, 0.49 (43%) in r²SCAN+rVV10, 0.33 (29%) in optB88-vdW and 0.29 (25%) in RPBE. In rev-vdW-DF2, all of them were too strong. RPBE's error is mostly that of NH₃ and two alkanes, which it binds too weakly or not at all. In rev-vdW-DF2, 7 differences between them of over 0.2 eV (0.61 on average) were 25% off, and 100% had the right sign. So rev-vdW-DF2 missed our pass mark (0.2 eV and 25%, with differences under 50% off and 85% right in sign). Trends between faces are barely tested. No measured case had a halogen, a precursor or a large ligand, or was on Mo or a compound.", "Against the 7 densest layers seen in vacuum on Ru and Rh, the mean absolute error was 0.10 of a layer (17% of the mean size) in rev-vdW-DF2, 0.14 (23%) in r²SCAN+rVV10, 0.10 (17%) in optB88-vdW and 0.08 (14%) in RPBE. Ours end where one more molecule binds by under 30 kT, partly at assumed temperatures, and Cl's and Br's were 56% and 31% too dense in rev-vdW-DF2, though slow sticking may limit the measured ones. Against 2 measured falls of binding with coverage on Ru, the mean absolute error was 0.18 eV (41% of the mean size) in rev-vdW-DF2, 0.15 (34%) in r²SCAN+rVV10, 0.18 (40%) in optB88-vdW and 0.07 (16%) in RPBE. So rev-vdW-DF2 met our pass mark (20% in the layers, and 0.2 eV and 50% in the falls). No measured case was of a large ligand, or on Mo or a compound.", "For 42 random fragments and faces, a search twice as long from another seed differed by 0.010 eV a copy on average over 216 counts (4% of their mean change with coverage), and 0.24 at worst, where no atom of the slab had moved by over 0.8 Å. Where one had, it was 0.037 eV a copy on average over 69 counts (11% of their mean change with coverage), and 0.23 at worst.", "In 54 random cases with no spin in the narrower cells, VASP's r²SCAN+rVV10 gave the changes in a copy's mean energy with coverage within 0.011 eV of this program's on average (2.4% of their mean size), and 0.05 eV at worst."], "search": "At each count the learned potential PET-MAD began 64 to 96 relaxations, of ordered and random arrangements and of changes to the lowest. Another learned potential also ranked the lowest, with short anneals. DFT relaxed up to 4 of each count, and a lower one may exist.", "reaction": "NO(g) → NO*", "how_to_read": "A further copy's energy is the mean for those added since the row before. Structures have z from the clean slab's highest atom. Only the last listed copy vibrates, with everything else still, and it needn't be a typical one.", "clean_face_in_rev-vdW-DF2": {"sides_Å": [[9.83, 0.0], [-3.28, 9.27]], "repeats_of_its_smallest_cell": 8, "work_function_eV": 5.0, "highest_atoms_Å": "Al 4.92 6.95 -2.12; Al 0.00 6.95 -2.12; Al 3.28 4.64 -2.12; Al 6.56 2.32 -2.12; Al -1.64 4.64 -2.12; Al 1.64 2.32 -2.12; Al 1.64 9.27 -2.12; Al -3.28 9.27 -2.12; Co 5.74 4.64 -2.14; Co 0.82 4.64 -2.14; Co 4.10 2.32 -2.14; Co 4.10 9.27 -2.14; Co -0.82 2.32 -2.14; Co -0.82 9.27 -2.14; Co 2.46 6.95 -2.14; Co -2.46 6.95 -2.14; Al 6.56 5.80 0.00; Al 1.64 5.79 0.00; Al 4.92 3.48 0.00; Al 8.19 1.16 0.00; Al 0.00 3.48 0.00; Al 3.28 1.16 0.00; Al 3.28 8.11 0.00; Al -1.64 8.11 0.00; Co 4.10 5.80 -0.20; Co -0.82 5.80 -0.20; Co 2.46 3.48 -0.20; Co 5.74 1.16 -0.20; Co 7.37 3.48 -0.20; Co 0.82 1.16 -0.20; Co 0.82 8.11 -0.20; Co 5.73 8.11 -0.20"}, "layers": [{"copies": 1, "per_nm²": 1.1, "each_further_copy_eV": {"rev-vdW-DF2": -2.72, "r²SCAN+rVV10": -2.72, "optB88-vdW": -2.62, "RPBE": -2.07, "range": "0.65 eV, 26% of their mean size (0.10 eV without RPBE)", "signs": "agree"}, "in_rev-vdW-DF2": {"copies_by_their_bonds": {"N to 2 Co": 1}, "bonds_to_the_slab_Å": {"N–Co": "1.82"}, "mean_bader_charge_e": -0.7, "work_function_eV": 5.26, "largest_move_of_a_slab_atom_Å": 0.19, "the_last_copy's_wavenumbers_cm-1": "79 185 329 392 395 1502", "structure_Å": "N 6.55 9.27 1.23; O 6.55 9.27 2.44"}}, {"copies": 4, "per_nm²": 4.4, "each_further_copy_eV": {"rev-vdW-DF2": -2.77, "r²SCAN+rVV10": -2.84, "optB88-vdW": -2.67, "RPBE": -2.14, "range": "0.70 eV, 27% of their mean size (0.17 eV without RPBE)", "signs": "agree"}, "mean_of_all_copies_eV": {"rev-vdW-DF2": -2.76, "r²SCAN+rVV10": -2.81, "optB88-vdW": -2.66, "RPBE": -2.12}, "in_rev-vdW-DF2": {"copies_by_their_bonds": {"N to 2 Co": 4}, "bonds_to_the_slab_Å": {"N–Co": "1.82"}, "to_the_nearest_other_copy_Å": "4.91 to 4.92", "mean_bader_charge_e": -0.65, "work_function_eV": 5.74, "largest_move_of_a_slab_atom_Å": 0.22, "the_last_copy's_wavenumbers_cm-1": "76 185 345 402 449 1530", "structure_Å": "N 9.83 0.00 1.26; O 9.83 0.00 2.47; N 4.92 0.00 1.26; O 4.92 0.00 2.47; N 3.28 4.63 1.26; O 3.28 4.63 2.47; N -1.64 4.64 1.26; O -1.64 4.63 2.47"}}, {"copies": 6, "per_nm²": 6.6, "each_further_copy_eV": {"rev-vdW-DF2": -1.91, "r²SCAN+rVV10": -2.08, "optB88-vdW": -1.92, "RPBE": -1.05, "range": "1.03 eV, 59% of their mean size (0.17 eV without RPBE)", "signs": "agree"}, "mean_of_all_copies_eV": {"rev-vdW-DF2": -2.47, "r²SCAN+rVV10": -2.57, "optB88-vdW": -2.41, "RPBE": -1.76}, "in_rev-vdW-DF2": {"copies_by_their_bonds": {"N to 1 Co": 2, "N to 2 Al and 2 Co; O to 1 Al and 1 Co": 2, "N to 1 Al and 2 Co": 2}, "bonds_to_the_slab_Å": {"N–Al": "1.90 to 2.49", "N–Co": "1.64 to 1.97", "O–Al": "1.93", "O–Co": "1.98 to 2.02"}, "to_the_nearest_other_copy_Å": "2.98 to 3.81", "mean_bader_charge_e": -0.88, "work_function_eV": 5.34, "largest_move_of_a_slab_atom_Å": 0.41, "the_last_copy_is_bonded": "N to 1 Al and 2 Co", "the_last_copy's_wavenumbers_cm-1": "71 186 337 405 463 1509", "structure_Å": "N 7.38 3.58 1.72; O 7.39 3.64 2.88; N 5.14 -0.34 0.83; O 4.71 0.88 1.42; N -0.03 6.67 1.26; O 0.00 6.59 2.46; N 1.79 2.06 0.76; O 1.35 3.26 1.39; N 4.16 5.79 1.72; O 4.18 5.80 2.88; N -0.22 -0.13 1.26; O -0.28 -0.13 2.47"}}, {"copies": 8, "per_nm²": 8.8, "each_further_copy_eV": {"rev-vdW-DF2": -1.88, "r²SCAN+rVV10": -1.75, "optB88-vdW": -1.83, "RPBE": -1.58, "range": "0.30 eV, 17% of their mean size (0.13 eV without RPBE)", "signs": "agree"}, "mean_of_all_copies_eV": {"rev-vdW-DF2": -2.32, "r²SCAN+rVV10": -2.36, "optB88-vdW": -2.27, "RPBE": -1.72}, "in_rev-vdW-DF2": {"copies_by_their_bonds": {"N to 1 Co": 7, "N to 2 Al and 1 Co; O to 1 Co": 1}, "bonds_to_the_slab_Å": {"N–Al": "1.95", "N–Co": "1.65 to 1.92", "O–Co": "1.94"}, "to_the_nearest_other_copy_Å": "2.75 to 2.89", "mean_bader_charge_e": -0.51, "work_function_eV": 5.01, "moment_of_the_cell_μB": 0.17, "largest_move_of_a_slab_atom_Å": 0.24, "the_last_copy_is_bonded": "N to 2 Al and 1 Co; O to 1 Co", "the_last_copy's_wavenumbers_cm-1": "248 271 393 505 540 1009", "structure_Å": "N 5.74 8.22 1.66; O 5.68 8.22 2.82; N 2.36 3.44 1.66; O 2.34 3.50 2.82; N 0.94 8.03 1.59; O 0.97 8.01 2.76; N 7.39 3.47 1.67; O 7.38 3.47 2.84; N 5.73 1.15 1.67; O 5.72 1.16 2.84; N -0.81 5.80 1.67; O -0.82 5.80 2.84; N 4.09 5.80 1.67; O 4.08 5.81 2.85; N -1.39 9.68 1.08; O -2.37 10.37 1.70"}}, {"copies": 9, "per_nm²": 9.9, "each_further_copy_eV": {"rev-vdW-DF2": -1.44, "r²SCAN+rVV10": -1.6, "optB88-vdW": -1.51, "RPBE": -0.21, "range": "1.39 eV, 117% of their mean size (0.16 eV without RPBE)", "signs": "agree"}, "mean_of_all_copies_eV": {"rev-vdW-DF2": -2.23, "r²SCAN+rVV10": -2.28, "optB88-vdW": -2.18, "RPBE": -1.55}, "in_rev-vdW-DF2": {"copies_by_their_bonds": {"N to 1 Co": 6, "N to 2 Al and 1 Co": 1, "N to 2 Al and 1 Co; O to 1 Al": 1, "N to 2 Al and 1 Co; O to 1 Co": 1}, "bonds_to_the_slab_Å": {"N–Al": "1.88 to 2.16", "N–Co": "1.65 to 1.98", "O–Al": "1.88", "O–Co": "1.95"}, "to_the_nearest_other_copy_Å": "2.67 to 2.85", "mean_bader_charge_e": -0.67, "work_function_eV": 5.42, "moment_of_the_cell_μB": 0.76, "largest_move_of_a_slab_atom_Å": 0.25, "the_last_copy_is_bonded": "N to 2 Al and 1 Co; O to 1 Co", "the_last_copy's_wavenumbers_cm-1": "250 279 384 510 535 1036", "structure_Å": "N 0.85 7.95 1.63; O 0.92 7.95 2.79; N 7.46 3.52 1.62; O 7.45 3.48 2.79; N 1.24 4.29 1.19; O 1.44 4.32 2.42; N 5.64 8.23 1.56; O 5.63 8.25 2.73; N 3.98 5.82 1.62; O 3.93 5.88 2.78; N 0.83 1.36 1.61; O 0.83 1.55 2.75; N 3.38 2.51 1.15; O 4.41 3.11 1.79; N 5.99 0.96 1.57; O 6.14 0.84 2.72; N -1.93 6.58 1.09; O -0.94 5.88 1.66"}}, {"copies": 10, "per_nm²": 11.0, "each_further_copy_eV": {"rev-vdW-DF2": -1.26, "r²SCAN+rVV10": -1.09, "optB88-vdW": -1.21, "RPBE": -0.55, "range": "0.71 eV, 69% of their mean size (0.17 eV without RPBE)", "signs": "agree"}, "mean_of_all_copies_eV": {"rev-vdW-DF2": -2.13, "r²SCAN+rVV10": -2.16, "optB88-vdW": -2.09, "RPBE": -1.45}, "in_rev-vdW-DF2": {"copies_by_their_bonds": {"N to 1 Co": 6, "N to 1 Al and 1 Co": 3, "N to 2 Al and 1 Co; O to 1 Al": 1}, "bonds_to_the_slab_Å": {"N–Al": "1.89 to 2.13", "N–Co": "1.65 to 1.85", "O–Al": "1.88"}, "to_the_nearest_other_copy_Å": "2.61 to 2.84", "mean_bader_charge_e": -0.58, "work_function_eV": 5.56, "moment_of_the_cell_μB": 1.51, "largest_move_of_a_slab_atom_Å": 0.27, "the_last_copy_is_bonded": "N to 1 Al and 1 Co", "the_last_copy's_wavenumbers_cm-1": "110 226 369 396 547 1484", "structure_Å": "N 1.24 4.03 1.19; O 1.47 5.22 1.80; N 4.15 5.82 1.61; O 4.18 5.85 2.77; N 3.80 3.17 1.30; O 3.72 3.08 2.51; N 5.88 8.11 1.63; O 5.98 8.14 2.79; N -0.48 1.51 1.32; O -0.43 1.63 2.52; N 7.22 3.60 1.60; O 7.13 3.67 2.76; N 5.87 1.04 1.62; O 5.93 0.99 2.78; N -1.09 6.00 1.56; O -1.27 6.09 2.71; N 0.88 8.03 1.59; O 0.90 8.02 2.76; N 2.13 0.94 1.33; O 2.09 0.97 2.54"}}, {"copies": 12, "per_nm²": 13.2, "each_further_copy_eV": {"rev-vdW-DF2": -1.56, "r²SCAN+rVV10": -1.51, "optB88-vdW": -1.56, "RPBE": -0.52, "range": "1.04 eV, 81% of their mean size (0.05 eV without RPBE)", "signs": "agree"}, "mean_of_all_copies_eV": {"rev-vdW-DF2": -2.03, "r²SCAN+rVV10": -2.05, "optB88-vdW": -2.0, "RPBE": -1.3}, "in_rev-vdW-DF2": {"copies_by_their_bonds": {"N to 1 Al and 1 Co": 8, "N to 1 Co": 4}, "bonds_to_the_slab_Å": {"N–Al": "1.92", "N–Co": "1.66 to 1.86"}, "to_the_nearest_other_copy_Å": "2.61 to 2.84", "mean_bader_charge_e": -0.58, "work_function_eV": 6.0, "moment_of_the_cell_μB": 1.02, "largest_move_of_a_slab_atom_Å": 0.29, "the_last_copy_is_bonded": "N to 1 Al and 1 Co", "the_last_copy's_wavenumbers_cm-1": "144 238 364 431 546 1511", "structure_Å": "N 6.02 3.58 1.36; O 6.06 3.52 2.56; N -2.17 5.89 1.36; O -2.14 5.84 2.56; N -0.54 8.21 1.36; O -0.50 8.16 2.56; N 4.38 1.26 1.35; O 4.42 1.21 2.56; N 2.46 3.48 1.56; O 2.46 3.48 2.72; N 4.10 5.80 1.56; O 4.10 5.80 2.72; N 5.73 8.11 1.56; O 5.73 8.12 2.72; N 0.82 1.16 1.56; O 0.82 1.16 2.72; N -1.10 3.38 1.36; O -1.14 3.43 2.56; N 0.53 5.70 1.36; O 0.50 5.75 2.56; N 2.17 8.01 1.36; O 2.14 8.07 2.56; N 7.09 1.06 1.36; O 7.05 1.11 2.56"}}, {"copies": 14, "per_nm²": 15.4, "each_further_copy_eV": {"rev-vdW-DF2": 0.03, "r²SCAN+rVV10": 0.17, "optB88-vdW": 0.09, "RPBE": 1.42, "range": "1.39 eV, 325% of their mean size (0.14 eV without RPBE)", "signs": "too near zero to tell"}, "mean_of_all_copies_eV": {"rev-vdW-DF2": -1.74, "r²SCAN+rVV10": -1.73, "optB88-vdW": -1.7, "RPBE": -0.91}, "in_rev-vdW-DF2": {"copies_by_their_bonds": {"N to 1 Al and 1 Co": 8, "N to 1 Co": 2, "N to 1 Al and 2 Co": 2, "N to 2 Al and 1 Co": 2}, "bonds_to_the_slab_Å": {"N–Al": "1.89 to 2.22", "N–Co": "1.67 to 1.95"}, "to_the_nearest_other_copy_Å": "2.47 to 2.65", "mean_bader_charge_e": -0.61, "work_function_eV": 6.31, "largest_move_of_a_slab_atom_Å": 0.53, "the_last_copy_is_bonded": "N to 2 Al and 1 Co", "the_last_copy's_wavenumbers_cm-1": "165 226 358 375 504 1433", "structure_Å": "N 4.60 7.83 1.28; O 4.66 7.69 2.47; N 7.43 3.59 1.50; O 7.49 3.67 2.65; N -2.90 8.88 1.35; O -2.86 8.79 2.55; N -0.32 7.83 1.28; O -0.26 7.69 2.47; N 2.52 3.59 1.50; O 2.57 3.67 2.65; N 2.02 8.88 1.35; O 2.05 8.79 2.55; N 0.11 2.27 1.45; O 0.06 2.27 2.65; N 7.55 6.16 1.32; O 7.59 6.23 2.52; N 5.02 2.27 1.45; O 4.98 2.26 2.65; N 0.14 5.03 1.30; O 0.12 5.08 2.52; N 2.49 1.10 1.46; O 2.49 1.05 2.65; N 7.41 1.10 1.46; O 7.40 1.05 2.65; N 2.63 6.16 1.32; O 2.67 6.23 2.52; N 5.06 5.03 1.30; O 5.04 5.08 2.52"}}, {"copies": 15, "per_nm²": 16.5, "each_further_copy_eV": {"rev-vdW-DF2": 0.77, "r²SCAN+rVV10": 0.81, "optB88-vdW": 0.94, "RPBE": 2.43, "range": "1.66 eV, 134% of their mean size (0.17 eV without RPBE)", "signs": "agree"}, "mean_of_all_copies_eV": {"rev-vdW-DF2": -1.57, "r²SCAN+rVV10": -1.56, "optB88-vdW": -1.52, "RPBE": -0.69}, "in_rev-vdW-DF2": {"copies_by_their_bonds": {"N to 2 Al and 1 Co": 5, "N to 1 Al and 1 Co": 5, "N to 1 Al and 2 Co": 4, "N to 1 Co": 1}, "bonds_to_the_slab_Å": {"N–Al": "1.89 to 2.38", "N–Co": "1.66 to 1.97"}, "to_the_nearest_other_copy_Å": "2.26 to 2.55", "mean_bader_charge_e": -0.62, "work_function_eV": 6.42, "largest_move_of_a_slab_atom_Å": 0.55, "the_last_copy_is_bonded": "N to 1 Al and 1 Co", "the_last_copy's_wavenumbers_cm-1": "190 279 380 422 576 1551", "structure_Å": "N 6.44 4.51 1.26; O 6.38 4.47 2.47; N 6.75 7.08 1.36; O 6.70 7.06 2.56; N -2.06 9.23 1.42; O -2.15 9.25 2.61; N 0.19 9.02 1.42; O 0.30 9.04 2.61; N 1.23 4.37 1.30; O 1.33 4.37 2.51; N -0.07 2.36 1.39; O -0.05 2.35 2.58; N 5.31 9.28 1.39; O 5.31 9.29 2.57; N 7.34 2.18 1.29; O 7.34 2.20 2.49; N 2.82 9.11 1.35; O 2.75 9.12 2.54; N 4.25 6.91 1.29; O 4.16 6.92 2.48; N 2.43 2.13 1.30; O 2.44 2.17 2.50; N 3.83 4.40 1.18; O 3.84 4.42 2.39; N 4.83 2.12 1.32; O 4.84 2.17 2.52; N -0.93 5.72 1.49; O -0.94 5.65 2.64; N 1.50 6.87 1.34; O 1.55 6.89 2.54"}}, {"copies": 16, "per_nm²": 17.6, "each_further_copy_eV": {"rev-vdW-DF2": -0.02, "r²SCAN+rVV10": 0.1, "optB88-vdW": 0.1, "RPBE": 1.38, "range": "1.40 eV, 350% of their mean size (0.12 eV without RPBE)", "signs": "too near zero to tell"}, "mean_of_all_copies_eV": {"rev-vdW-DF2": -1.48, "r²SCAN+rVV10": -1.46, "optB88-vdW": -1.42, "RPBE": -0.56}, "in_rev-vdW-DF2": {"copies_by_their_bonds": {"N to 1 Al and 1 Co": 4, "N to 1 Al and 2 Co": 4, "N to 2 Al and 1 Co": 4, "N to 2 Al and 2 Co": 2, "N to 2 Al": 2}, "bonds_to_the_slab_Å": {"N–Al": "1.90 to 2.47", "N–Co": "1.84 to 1.99"}, "to_the_nearest_other_copy_Å": "2.39 to 2.46", "mean_bader_charge_e": -0.62, "work_function_eV": 6.41, "largest_move_of_a_slab_atom_Å": 0.52, "the_last_copy_is_bonded": "N to 2 Al and 1 Co", "the_last_copy's_wavenumbers_cm-1": "224 266 330 484 535 1480", "structure_Å": "N -1.24 6.99 1.39; O -1.19 6.98 2.58; N 6.15 6.92 1.39; O 6.11 6.92 2.58; N 1.65 2.32 1.23; O 1.65 2.32 2.42; N 6.56 2.32 1.23; O 6.56 2.32 2.42; N 1.24 6.92 1.39; O 1.19 6.92 2.58; N 3.68 6.99 1.39; O 3.72 6.98 2.58; N 4.10 2.31 1.32; O 4.11 2.31 2.53; N 7.61 4.64 1.31; O 7.56 4.63 2.50; N 2.23 9.27 1.31; O 2.28 9.27 2.50; N 0.20 4.69 1.34; O 0.18 4.68 2.54; N 5.11 4.69 1.34; O 5.10 4.68 2.54; N 2.70 4.64 1.31; O 2.64 4.63 2.50; N -2.69 9.27 1.31; O -2.63 9.27 2.50; N -0.19 9.22 1.34; O -0.17 9.23 2.55; N -0.81 2.31 1.32; O -0.81 2.31 2.53; N 4.73 9.22 1.34; O 4.75 9.23 2.55"}}], "denser_layers": "With 17 copies PET-MAD's relaxations left no such layer: two copies came within bonding distance (24 starts); a copy rose out of contact with the slab (8 starts). DFT didn't try that count. So the last row is where the search ended, and a real layer may saturate before or after it.", "unevenness": "In rev-vdW-DF2 these counts lie above patches of a thinner and a denser layer: 10 (0.21 eV a cell), 15 (0.39 eV a cell). Either the copies gather into islands, or the cell or the search missed a lower arrangement.", "whether_the_methods_agree_on_further_copies": {"margin_eV": 0.05, "on_each_member's_sign": {"agree": 8, "disagree": 0, "too_close_to_tell": 2}, "on_each_pair's_order": {"agree": 39, "disagree": 3, "too_close_to_tell": 3}}, "notes_on_the_results": {"doubts": ["The layer of 8 has a moment, but r²SCAN+rVV10 would make the whole slab a magnet. So that method ran without spin, and its energy includes rev-vdW-DF2's change with spin, of -0.01 eV.", "The layer of 9 has a moment, but r²SCAN+rVV10 would make the whole slab a magnet. So that method ran without spin, and its energy includes rev-vdW-DF2's change with spin, of -0.02 eV.", "The layer of 10 has a moment, but r²SCAN+rVV10 would make the whole slab a magnet. So that method ran without spin, and its energy includes rev-vdW-DF2's change with spin, of -0.07 eV.", "The layer of 12 has a moment, but r²SCAN+rVV10 would make the whole slab a magnet. So that method ran without spin, and its energy includes rev-vdW-DF2's change with spin, of -0.01 eV."]}, "run_times": ["a search for a fragment's layers with the learned potential PET-MAD (104 atoms): 3,398 s on 16 vCPUs (AMD EPYC).", "anneals by molecular dynamics, and relaxations with a learned potential, and not DFT, 10 runs (66 to 96 atoms): 94 to 121 s each on one shared H100.", "relaxations with a learned potential, and not DFT, 10 runs (66 to 96 atoms): 1 to 2 s each on one shared H100.", "rev-vdW-DF2 relaxation of a slab in our DFT code, 41 runs (64 to 96 atoms): 17 to 110 s each on 16 vCPUs (AMD EPYC).", "rev-vdW-DF2 single point on a slab in our DFT code, with a search for lower electronic states, 16 runs (64 to 96 atoms): 11 to 1,316 s each on 16 vCPUs (AMD EPYC).", "r²SCAN+rVV10 single point on a slab in our DFT code, with a search for lower electronic states, 11 runs (64 to 96 atoms): 62 to 142 s each on 16 vCPUs (AMD EPYC).", "optB88-vdW single point on a slab in our DFT code, with a search for lower electronic states, 11 runs (64 to 96 atoms): 23 to 485 s each on 16 vCPUs (AMD EPYC).", "RPBE single point on a slab in our DFT code, with a search for lower electronic states, 11 runs (64 to 96 atoms): 15 to 1,087 s each on 16 vCPUs (AMD EPYC).", "rev-vdW-DF2 force constants of an adsorbate by finite differences in our DFT code, 10 runs (66 to 96 atoms): 135 to 178 s each on 16 vCPUs (AMD EPYC)."]}